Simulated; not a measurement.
{"formula": "Sr6Ca5Mg", "space_group": "Immm", "property": "electric field gradients and quadrupole couplings", "method": {"name": "r²SCAN", "program": "dft", "known_error": "In our tests on 74 crystals, none a known magnet or with a U, 83 quadrupole couplings lay typically 10% from the measured ones, but small ones can be far off, and in four salts with nearly degenerate d orbitals Fe's Mössbauer splittings were mostly 1.6 to 3 times too large."}, "notes": ["The gradients are for atoms at rest. Vzz is the tensor's principal value of largest size. A coupling is the size of eQVzz/h, for the isotope's tabulated quadrupole moment Q (Stone, IAEA, INDC(NDS)-0833, 2021). A site's number counts its element's sites in the structure's order."], "caution": "Some of these results are doubtful; see the notes after them.", "values": {"sites": {"Sr1": {"Vzz_1e21_V_per_m2": 1.75, "asymmetry": 0.27, "isotope": "87Sr", "quadrupole_coupling_size_MHz": 12.9, "highest_NQR_line_MHz": 2.14}, "Sr2": {"Vzz_1e21_V_per_m2": -1.02, "asymmetry": 0.96, "isotope": "87Sr", "quadrupole_coupling_size_MHz": 7.5, "highest_NQR_line_MHz": 1.15}, "Ca1": {"Vzz_1e21_V_per_m2": -0.23, "asymmetry": 0.48, "isotope": "43Ca", "quadrupole_coupling_size_MHz": 0.227, "highest_NQR_line_MHz": 0.047}, "Ca2": {"Vzz_1e21_V_per_m2": -0.35, "asymmetry": 0.78, "isotope": "43Ca", "quadrupole_coupling_size_MHz": 0.342, "highest_NQR_line_MHz": 0.069}, "Ca3": {"Vzz_1e21_V_per_m2": 0.12, "asymmetry": 0.14, "isotope": "43Ca", "quadrupole_coupling_size_MHz": 0.113, "highest_NQR_line_MHz": 0.024}, "Mg": {"Vzz_1e21_V_per_m2": -0.66, "asymmetry": 0.1, "Vzz_axis": "along a", "isotope": "25Mg", "quadrupole_coupling_size_MHz": 3.16, "highest_NQR_line_MHz": 0.945}}}, "structure": {"cell": {"a": 6.111, "b": 10.67, "c": 17.473}, "sites": [["Sr", "4g", 0, 0.2927, 0], ["Sr", "8l", 0, 0.2269, 0.3398], ["Ca", "2b", 0, 0.5, 0.5], ["Ca", "4i", 0, 0, 0.1513], ["Ca", "4j", 0.5, 0, 0.312], ["Mg", "2c", 0.5, 0.5, 0]], "relaxed_in": "r²SCAN", "starting_structure": "a calculated one from the Alexandria database"}, "ground_state": {"method": "r²SCAN", "program": "dft", "energy_above_hull_meV_per_atom": 50, "magnetic_order": "ferromagnetic", "kind_of_order_is_decided_in_this_method": false}, "notes_on_the_results": {"notes": ["The run for the nuclei lost most of the crystal's weak moments, so its values aren't those of the magnetic state.", "At Sr1, Sr2, Ca1, Ca2 and Ca3, a coarser mesh of k-points may change the gradient by up to a quarter, or by 0.04 × 10²¹ V/m² where it is small.", "Where the asymmetry is near 1, Vzz's sign and axis say little.", "The remaining notes are on the crystal's structure and ground state.", "The crystal's relaxation moved far from the starting structure.", "The crystal's relaxation began in space group C2/m with 12 atoms in the primitive cell, and ended within 0.03 Å of the higher symmetry of space group Immm.", "The magnetic order is undecided, since the lowest states are too close to rank with confidence. DFT often gives a metal weak moments that the real one lacks, so this one's may not be real."]}, "run_times": {"this_property": ["r²SCAN single point with electric field gradients, 2 runs (12 atoms, spin-polarised): 3.0 min (192 k-points) and 5.9 min (324 k-points) on 16 vCPUs (AMD EPYC)."]}}